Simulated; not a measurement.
{"formula": "CaTiO3", "space_group": "P4mm", "property": "lattice thermal conductivity", "of": {"temperature_K": 300}, "method": {"name": "harmonic phonons by finite displacements in r²SCAN", "program": "Our DFT code for the forces and phonopy 4.13 for the interpolation, with our own scripts for the force constants and sums", "known_error": "In our tests of r²SCAN, 11 of 136 crystals with a measured structure had an imaginary mode, and in 7 crystals whose lowest mode was at 20i to 73i cm⁻¹, VASP's lay within 9 cm⁻¹ of it."}, "notes": ["The remaining notes are on the crystal's structure and ground state.", "The gap in r²SCAN is typically 20 to 30% too narrow, by our tests."], "caution": "Some of these results are doubtful; see the notes after them.", "structure": {"cell": {"a": 3.818, "c": 4.024}, "sites": [["Ca", "1a", 0, 0, 0], ["Ti", "1b", 0.5, 0.5, 0.4465], ["O", "1b", 0.5, 0.5, 0.8925], ["O", "2c", 0.5, 0, 0.3749]], "relaxed_in": "r²SCAN", "starting_structure": "a calculated one from the Open Quantum Materials Database"}, "values": {"conductivity_W_per_m_K": null}, "ground_state": {"method": "r²SCAN", "program": "our DFT code", "energy_above_hull_meV_per_atom": 55, "magnetic_order": "none"}, "notes_on_the_results": {"notes": ["No conductivity was calculated, since the Boltzmann equation needs every phonon to be real.", "There are imaginary modes at 4 of the 10 wavevectors that were calculated. The lowest calculated mode is 154i cm⁻¹ at A. It has 94% of its kinetic energy on O. O moves furthest. So the crystal would distort at 0 K, unless zero-point motion prevents it. Heat can make such a structure stable, which harmonic phonons can't show.", "The remaining notes are on the crystal's structure and ground state.", "The crystal lies 55 meV per atom above another structure of this formula, a measured one (COD 1567488) in space group Pnma."]}, "run_times": {"this_property": ["Our DFT code, r²SCAN single point, 57 runs: from 11 s (5 atoms, 256 k-points) to 63 s (20 atoms, 64 k-points) on 4 vCPUs (Intel Xeon), summing to 28 min.", "Our DFT code, r²SCAN DFPT permittivity and Born charges with their ground state (5 atoms, 150 k-points, further k-points of its own for the field's response): 28 s on 4 vCPUs (Intel Xeon).", "phonopy, phonon spectrum and thermal properties from given force constants (5 atoms): 2 s on 4 vCPUs (AMD EPYC).", "phonopy, phonon density of states from given force constants (5 atoms): 2 s on 4 vCPUs (AMD EPYC).", "Together these used 1.9 vCPU-hours."]}}